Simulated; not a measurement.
{"material": "amorphous SiO₂/largely crystalline HfO₂ with an oxide layer of 50% Lu and 50% Yb", "family": "dipole layers between amorphous silica and largely crystalline hafnia", "design": {"dopant": "Lu", "codopant": "Yb", "share": 50}, "added_cations_1e14_per_cm2": {"Lu": 3.63, "Yb": 3.63}, "method": "Learned potentials made this structure. NEP89 quenched the two films, and PET-MAD relaxed them, and then, with every mass set to 25 u, melted the middle of the stack at 5000 K, held it at 3200 K for 4.5 ps, cooled it to 1400 K in 9 ps and then to 100 K, and relaxed it. r²SCAN in VASP at 420 eV (PAW, Γ point, dipole correction) then relaxed it for up to 12 steps, towards 0.12 eV/Å. Atoms tagged 0 stayed where the potentials put them, and those tagged 2 moved as one body. A threshold shift is the vacuum step of a blank, which is the same stack with a layer of HfO₂, less this stack's. The learned potential is poor for open 4f shells, so it melted Lu in place of Yb, and only the DFT relaxation tells the two apart. There Yb is trivalent, with its 4f electrons held in the core, so their levels are left out of the gap. Our DFT code has no PAW file of Eu, Gd or Yb with 4f in the core, so VASP calculated these cells. The undoped ones are our DFT code's.", "check_against_measurements": "This method missed its check: for six elements, differences between mean shifts were 0.32 V off, where 0.25 was allowed and predicting no change gives 0.44. That supports a large change's direction, and not its size. The other quantities are unchecked. No measured shift was compared for Lu. No measured shift was compared for Yb.", "limits": "There is no silicon channel, gate metal or fixed charge, and the layer was put at the interface by hand. The potentials have no explicit long-range electrostatics. PET-MAD's energies favour large dipoles more than r²SCAN's do, so it probably exaggerates differences between layers. The slab's free faces can set its gap. The melt's height is fixed by an assumed volume for each oxide, which the added thickness mostly repeats.", "note": "This is one small glass. Its step scatters from glass to glass by 0.6 to 1.2 V, depending on the layer, so only the mean of many is a prediction. A state's shares are of its weight inside VASP's PAW spheres, and another division would give other shares.", "zero_of_the_shifts": "The blank only adds HfO₂ to HfO₂, which should shift nothing, yet its vacuum step lies 0.26 ± 0.05 V from that of the stack with no layer, for an unknown cause. So the zero of these shifts is unsure by about that much, and those from the blank were mostly more negative than the measured ones.", "threshold_shift_of_all_cells_V": {"mean": -0.288, "standard_error": 0.083, "cells": 128, "mean_from_the_stack_with_no_layer": -0.023}, "r2SCAN": {"vacuum_step_hafnia_less_silica_eV": -1.04, "slab_gap_eV": 4.133, "highest_filled_state_shares": {"O": 0.91, "Si": 0.0, "Hf": 0.04, "Lu": 0.04, "Yb": 0.01}, "lowest_empty_state_shares": {"O": 0.14, "Si": 0.0, "Hf": 0.85, "Lu": 0.0, "Yb": 0.0}, "threshold_shift_V": -0.866, "largest_force_left_eV_per_angstrom": 0.291, "dopants": {"Lu": {"effective_coordination_number": 4.6, "oxygen_bond_angstrom": 2.175, "share_of_its_oxygens_on_Si": 0.68, "share_of_its_oxygens_on_Hf": 0.47}, "Yb": {"effective_coordination_number": 4.57, "oxygen_bond_angstrom": 2.193, "share_of_its_oxygens_on_Si": 0.75, "share_of_its_oxygens_on_Hf": 0.31}}, "Si_O_Si_bridges": 37, "oxygens_on_one_Si": 22, "O_O_bonds": 0}, "structure_from_the_learned_potentials": {"cell_angstrom": [10.5, 10.5, 29.0], "elements": "O O O O O Si O Si O O O O Si O Si O Si O Si O O O O Si O Si Si Si O Si O O O Si O Si Si O Si Si O O Si O O Si O Si O O O O O O O Si Si O O O O Si O O O O O O Si O O Si O Hf O O O O Hf Hf O O Hf O O Hf O O Hf O Hf O O O O O Hf O Hf O O O O O O O Hf O O O Hf Hf Hf O O Hf O Hf Hf O O O Hf Hf Hf O O O O O O Hf Hf Hf O O Hf O O O O O O Hf O O Lu O O Yb Yb Lu O O Yb O O O O O Yb Lu Lu O", "tags": "00010111010101100110000000010110111000000010110111001100010111111011110112222121121122112121222212112222122121122112121222111122211211121111121211111111111111111111", "positions_angstrom": [[1.98, 3.914, 7.873], [7.871, 2.614, 7.991], [5.545, 5.747, 6.495], [3.274, 9.377, 10.123], [4.013, 0.08, 5.915], [1.922, 5.173, 11.153], [4.777, 6.268, 9.544], [8.548, 1.08, 11.874], [9.98, 6.447, 5.113], [1.485, 9.544, 15.854], [4.756, 4.007, 8.262], [4.242, 1.799, 12.424], [0.583, 4.335, 8.602], [5.749, 8.512, 10.406], [1.968, 3.306, 15.882], [0.914, 9.46, 8.852], [7.845, 2.907, 6.376], [8.799, 1.364, 10.262], [2.108, 10.411, 9.456], [8.814, 4.104, 5.855], [8.344, 1.584, 5.54], [6.611, 7.559, 8.172], [1.002, 4.284, 5.459], [5.262, 9.753, 6.531], [1.362, 9.98, 6.339], [8.335, 0.04, 6.063], [10.143, 5.045, 5.954], [7.453, 2.307, 16.45], [5.351, 8.254, 5.907], [7.201, 4.745, 11.155], [5.831, 2.126, 16.576], [2.798, 0.661, 8.166], [0.648, 8.216, 13.618], [5.551, 1.024, 11.936], [9.212, 6.225, 13.767], [9.176, 7.733, 5.752], [5.084, 4.227, 6.693], [10.095, 8.07, 7.048], [2.203, 3.553, 6.285], [0.196, 9.522, 7.404], [6.27, 3.27, 6.125], [4.989, 9.603, 8.118], [4.88, 9.689, 9.716], [9.394, 0.018, 7.318], [8.686, 10.0, 12.2], [4.616, 4.662, 9.724], [2.123, 1.965, 5.98], [5.381, 9.247, 14.066], [7.017, 1.69, 12.09], [7.221, 6.314, 10.554], [6.756, 10.362, 6.402], [8.835, 9.25, 5.134], [2.431, 4.655, 16.721], [9.564, 1.896, 12.833], [10.26, 2.956, 8.775], [2.582, 0.539, 6.567], [6.294, 7.138, 6.625], [1.451, 4.212, 12.369], [7.734, 7.048, 5.944], [1.59, 0.93, 13.841], [8.338, 3.956, 10.291], [0.513, 8.433, 15.304], [7.309, 4.77, 12.726], [5.711, 10.132, 12.764], [1.693, 0.735, 10.749], [10.331, 5.324, 7.556], [3.221, 4.42, 10.507], [0.828, 5.178, 9.955], [8.76, 2.692, 9.357], [5.776, 4.104, 10.676], [3.7, 4.014, 5.877], [6.146, 7.133, 9.664], [6.973, 0.131, 18.214], [1.769, 7.329, 22.359], [5.266, 0.646, 23.887], [0.018, 0.96, 22.06], [5.265, 3.453, 23.825], [10.488, 2.414, 18.472], [8.77, 2.079, 22.354], [5.063, 1.019, 18.394], [8.639, 2.339, 20.273], [1.766, 0.646, 23.882], [3.566, 3.745, 19.796], [3.536, 2.551, 18.227], [5.27, 8.706, 23.833], [5.27, 7.33, 22.364], [5.332, 10.041, 15.494], [0.008, 10.437, 18.265], [3.52, 9.995, 23.458], [1.987, 4.9, 19.479], [0.02, 9.997, 23.456], [5.318, 0.592, 10.348], [3.518, 0.961, 22.067], [8.769, 5.894, 23.884], [5.264, 5.893, 23.887], [7.023, 8.738, 21.882], [1.717, 1.112, 18.502], [0.018, 6.213, 22.065], [8.882, 1.056, 18.68], [5.326, 7.574, 20.267], [1.767, 5.893, 23.88], [3.518, 6.213, 22.064], [1.765, 3.454, 23.82], [7.018, 6.214, 22.072], [1.967, 10.011, 19.747], [3.512, 3.483, 21.87], [0.016, 4.742, 23.449], [3.382, 2.832, 15.237], [0.018, 8.734, 21.879], [10.417, 5.151, 18.123], [0.069, 3.913, 19.699], [3.514, 4.743, 23.451], [5.267, 2.079, 22.358], [8.738, 10.077, 20.029], [0.001, 7.682, 18.154], [7.02, 9.996, 23.463], [5.361, 2.225, 20.145], [1.767, 2.078, 22.351], [6.949, 8.936, 19.751], [1.772, 8.704, 23.828], [8.767, 3.455, 23.823], [0.013, 3.484, 21.866], [1.6, 6.326, 17.807], [7.604, 5.121, 14.741], [0.086, 8.938, 19.757], [8.243, 5.937, 16.479], [7.016, 3.487, 21.872], [7.019, 0.964, 22.073], [8.77, 8.706, 23.836], [3.823, 8.782, 13.77], [3.426, 0.194, 17.584], [7.017, 4.744, 23.456], [7.018, 3.683, 19.76], [3.509, 8.515, 19.713], [8.742, 7.577, 20.19], [8.773, 0.647, 23.884], [8.82, 6.469, 18.28], [1.846, 2.373, 20.206], [3.231, 7.386, 18.101], [6.742, 8.323, 14.312], [8.536, 4.94, 19.705], [3.527, 8.737, 21.877], [5.036, 9.96, 19.637], [8.77, 7.332, 22.364], [0.973, 6.902, 15.786], [9.386, 8.843, 15.36], [3.048, 0.4, 15.425], [8.447, 0.975, 16.309], [5.304, 4.504, 18.916], [7.386, 9.362, 16.316], [10.227, 1.717, 14.774], [2.198, 2.124, 12.273], [7.718, 2.826, 17.993], [8.081, 3.221, 15.284], [8.706, 8.286, 13.361], [2.059, 6.63, 11.87], [7.389, 8.051, 17.978], [5.768, 5.13, 15.322], [1.444, 1.844, 16.468], [1.684, 7.55, 20.267], [2.325, 8.676, 12.351], [4.649, 4.04, 16.594], [0.683, 5.726, 13.907], [0.707, 3.723, 14.926]]}, "structure_after_r2SCAN": {"cell_angstrom": [10.5, 10.5, 29.0], "elements": "O O O O O Si O Si O O O O Si O Si O Si O Si O O O O Si O Si Si Si O Si O O O Si O Si Si O Si Si O O Si O O Si O Si O O O O O O O Si Si O O O O Si O O O O O O Si O O Si O Hf O O O O Hf Hf O O Hf O O Hf O O Hf O Hf O O O O O Hf O Hf O O O O O O O Hf O O O Hf Hf Hf O O Hf O Hf Hf O O O Hf Hf Hf O O O O O O Hf Hf Hf O O Hf O O O O O O Hf O O Lu O O Yb Yb Lu O O Yb O O O O O Yb Lu Lu O", "tags": "00010111010101100110000000010110111000000010110111001100010111111011110112222121121122112121222212112222122121122112121222111122211211121111121211111111111111111111", "positions_angstrom": [[1.98, 3.914, 7.873], [7.871, 2.614, 7.991], [5.545, 5.747, 6.495], [3.275, 9.388, 10.113], [4.013, 0.08, 5.915], [1.952, 5.213, 11.119], [4.771, 6.26, 9.56], [8.555, 1.022, 11.797], [9.98, 6.447, 5.113], [1.341, 9.553, 15.655], [4.756, 4.007, 8.262], [4.288, 1.841, 12.358], [0.583, 4.335, 8.602], [5.754, 8.507, 10.403], [1.886, 3.27, 15.683], [0.914, 9.46, 8.852], [7.845, 2.907, 6.376], [8.774, 1.3, 10.185], [2.111, 10.424, 9.45], [8.814, 4.104, 5.855], [8.344, 1.584, 5.54], [6.611, 7.559, 8.172], [1.002, 4.284, 5.459], [5.262, 9.753, 6.531], [1.362, 9.98, 6.339], [8.335, 0.04, 6.063], [10.143, 5.045, 5.954], [7.332, 2.239, 16.179], [5.351, 8.254, 5.907], [7.201, 4.72, 11.078], [5.71, 2.072, 16.291], [2.798, 0.661, 8.166], [0.543, 8.16, 13.46], [5.566, 1.02, 11.879], [9.177, 6.124, 13.62], [9.176, 7.733, 5.752], [5.084, 4.227, 6.693], [10.095, 8.07, 7.048], [2.203, 3.553, 6.285], [0.196, 9.522, 7.404], [6.27, 3.27, 6.125], [4.989, 9.603, 8.118], [4.885, 9.686, 9.71], [9.394, 0.018, 7.318], [8.673, 9.946, 12.124], [4.614, 4.65, 9.716], [2.123, 1.965, 5.98], [5.323, 9.177, 13.942], [7.043, 1.645, 12.063], [7.237, 6.291, 10.497], [6.756, 10.362, 6.402], [8.835, 9.25, 5.134], [2.347, 4.613, 16.531], [9.596, 1.848, 12.716], [10.26, 2.956, 8.775], [2.582, 0.539, 6.567], [6.294, 7.138, 6.625], [1.487, 4.256, 12.341], [7.734, 7.048, 5.944], [1.626, 0.788, 13.642], [8.372, 3.924, 10.286], [0.419, 8.378, 15.14], [7.229, 4.749, 12.642], [5.647, 10.11, 12.679], [1.732, 0.8, 10.718], [10.331, 5.324, 7.556], [3.22, 4.392, 10.487], [0.835, 5.188, 9.94], [8.768, 2.663, 9.34], [5.796, 4.053, 10.604], [3.7, 4.014, 5.877], [6.139, 7.13, 9.656], [6.873, 0.075, 17.955], [1.663, 7.281, 22.027], [5.161, 0.598, 23.554], [-0.087, 0.911, 21.728], [5.16, 3.405, 23.492], [10.378, 2.377, 18.132], [8.664, 2.031, 22.022], [4.968, 0.966, 18.104], [8.572, 2.322, 19.959], [1.661, 0.598, 23.549], [3.454, 3.68, 19.485], [3.444, 2.472, 17.93], [5.165, 8.658, 23.5], [5.164, 7.282, 22.031], [5.294, 9.958, 15.378], [-0.102, 10.411, 17.993], [3.414, 9.947, 23.126], [1.881, 4.834, 19.234], [-0.085, 9.949, 23.124], [5.339, 0.603, 10.293], [3.413, 0.912, 21.734], [8.664, 5.846, 23.552], [5.158, 5.844, 23.554], [6.917, 8.69, 21.549], [1.614, 1.054, 18.238], [-0.087, 6.164, 21.732], [8.777, 1.01, 18.394], [5.211, 7.555, 19.946], [1.662, 5.845, 23.547], [3.413, 6.165, 21.732], [1.659, 3.405, 23.487], [6.912, 6.166, 21.739], [1.832, 9.967, 19.493], [3.406, 3.435, 21.537], [-0.09, 4.694, 23.116], [3.265, 2.85, 14.931], [-0.087, 8.685, 21.546], [10.328, 5.142, 17.889], [-0.073, 3.837, 19.395], [3.409, 4.695, 23.118], [5.162, 2.03, 22.025], [8.632, 10.041, 19.74], [-0.108, 7.672, 17.875], [6.914, 9.948, 23.13], [5.259, 2.181, 19.835], [1.662, 2.03, 22.018], [6.822, 8.917, 19.466], [1.666, 8.656, 23.496], [8.662, 3.406, 23.49], [-0.092, 3.436, 21.533], [1.525, 6.331, 17.701], [7.523, 5.083, 14.592], [-0.037, 8.916, 19.46], [8.184, 5.945, 16.263], [6.911, 3.439, 21.539], [6.913, 0.916, 21.74], [8.665, 8.657, 23.504], [3.741, 8.776, 13.69], [3.329, 0.082, 17.385], [6.911, 4.696, 23.123], [6.897, 3.64, 19.451], [3.414, 8.534, 19.379], [8.662, 7.542, 19.908], [8.668, 0.599, 23.551], [8.739, 6.444, 18.053], [1.735, 2.318, 19.894], [3.151, 7.436, 17.764], [6.674, 8.227, 14.136], [8.404, 4.888, 19.402], [3.422, 8.688, 21.544], [4.949, 9.951, 19.389], [8.664, 7.284, 22.032], [0.931, 6.877, 15.633], [9.292, 8.768, 15.178], [2.999, 0.266, 15.245], [8.346, 0.912, 16.058], [5.186, 4.446, 18.619], [7.327, 9.301, 16.099], [10.225, 1.529, 14.634], [2.275, 2.176, 12.261], [7.579, 2.745, 17.73], [7.984, 3.188, 15.072], [8.661, 8.166, 13.17], [2.116, 6.688, 11.76], [7.291, 7.998, 17.742], [5.683, 5.089, 15.143], [1.439, 1.763, 16.232], [1.588, 7.47, 19.889], [2.239, 8.738, 12.279], [4.54, 3.977, 16.331], [0.624, 5.643, 13.852], [0.569, 3.628, 14.783]]}, "run_times": ["melt and quench of 2 cells with the learned potential PET-MAD, 64 runs (164 atoms): 2,031 to 5,452 s each on 4 vCPUs (AMD EPYC, Intel Xeon).", "r²SCAN relaxation in VASP, 128 runs (164 atoms): 2,058 to 8,592 s each on 16 vCPUs (AMD EPYC, Intel Xeon).", "HSE06 single point in VASP, 4 runs (164 atoms): 1,301 to 2,022 s each on 16 vCPUs (AMD EPYC, Intel Xeon)."]}